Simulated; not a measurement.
{"formula": "Na2PbO2", "space_group": "Pbcn", "property": "orbital make-up of the electronic states", "method": {"name": "r²SCAN, with Löwdin's projections of the states", "program": "our DFT code", "known_error": "In our tests on 61 crystals, our DFT code and VASP agreed within 0.05 eV on a centre and 1 point on a share nine times in ten, but another choice of orbitals often changes a share by 10 to 60% of itself, and typically moves a centre by 0.1 eV, or by 0.3 for an early metal's d and 0.7 for a metal's p."}, "notes": ["Our DFT code projects the states on free atoms' orbitals, made orthogonal by Löwdin's method, and our own script averages over energy, so counts and shares are approximate.", "A shell's centre is the mean energy of the middle 80% of its filled states, over all its element's atoms, and its marks are the means around their 10% and 90% points. Its count includes its share of the bonds, so a formally empty shell has one too.", "What a shell has below the lowest energy that is counted, as in the 2s bands of N, O and F, is left out, so its count can be short.", "Energies are from the valence-band top, and states are counted down to −12 eV, or −17 for Pb 6s. A shell may have gaps between its marks, so its centre is a mean and needn't be a level. Weight in a distant band can pull a mark far out, and the centre too.", "The shares of the highest filled and the lowest empty state are means over any states that are degenerate with them. Those within 0.3 eV can differ, since a flatter band nearby can outweigh that state.", "The rest of the states lies in shells that aren't named, such as most elements' outer s, or in no orbital, as between the atoms. Most metals' empty p shells aren't projected on, so their neighbours' counts and shares take in part of that weight.", "These states are calculated without spin–orbit coupling, which would split Pb 6p.", "The remaining notes are on the crystal's structure and ground state.", "The gap in r²SCAN is typically 20 to 30% too narrow, by our tests."], "caution": "The crystal's structure or ground state is in some doubt; see the notes after the results.", "structure": {"cell": {"a": 16.845, "b": 6.886, "c": 5.947}, "sites": [["Na", "4c", 0, 0.1217, 0.25], ["Na", "4c", 0, 0.6275, 0.25], ["Na", "8d", 0.1351, 0.3724, 0.083], ["Pb", "8d", 0.1622, 0.1359, 0.5673], ["O", "8d", 0.0857, 0.3535, 0.4358], ["O", "8d", 0.0965, 0.1021, 0.8898]], "relaxed_in": "r²SCAN", "starting_structure": "a calculated one from the Materials Project"}, "values": {"filled_shells": {"Pb 6s": {"electrons_per_atom": 1.5, "centre_eV": -6.18, "lower_mark_eV": -6.9, "upper_mark_eV": -0.7}, "Pb 6p": {"electrons_per_atom": 1.4, "centre_eV": -2.03, "lower_mark_eV": -3.5, "upper_mark_eV": -0.3}, "O 2p": {"electrons_per_atom": 5.1, "centre_eV": -1.48, "lower_mark_eV": -3.5, "upper_mark_eV": -0.4}}, "shares_within_0.3_eV_of_the_valence_band_top_percent": {"O 2p": 71, "Pb 6p": 13, "Pb 6s": 12, "the rest": 4}, "shares_within_0.3_eV_of_the_conduction_band_bottom_percent": {"Pb 6p": 53, "O 2p": 22, "Pb 6s": 2, "the rest": 23}, "shares_of_the_highest_filled_state_percent": {"O 2p": 68, "Pb 6s": 16, "Pb 6p": 13, "the rest": 3}, "shares_of_the_lowest_empty_state_percent": {"Pb 6p": 66, "O 2p": 20, "the rest": 14}}, "ground_state": {"method": "r²SCAN", "program": "our DFT code", "energy_above_hull_meV_per_atom": 0, "magnetic_order": "none"}, "notes_on_the_results": {"notes": ["The remaining notes are on the crystal's structure and ground state.", "Learned potentials relaxed some other structures of this formula and put them higher, and DFT didn't calculate them, so one may still be lower."]}, "run_times": {"this_property": ["Our DFT code, r²SCAN single point with density of states (40 atoms, 60 k-points, 320-point k-mesh for the density of states): 2.0 min on 16 vCPUs (AMD EPYC)."]}}